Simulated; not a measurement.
{"material": "Cmcm ZrSi₂(010) on Fm-3m Co₂MnGa(100)", "family": "joints between two conductors", "design": {"substrate": "Co2MnGa", "film": "ZrSi2", "fit": 1}, "method": "One abrupt interface between two stoichiometric slabs in vacuum, at 0 K, with the film strained to the substrate. Indices are on the axes of each space group's standard setting. Each crystal was relaxed beforehand in r²SCAN+rVV10 in VASP. The learned potential PET-MAD ranked its faces and endings, and with D3 chose the arrangement, and but for magnetic metals and some other magnets set the film's thinning and inner displacements and each slab's far face, which DFT holds as they are. r²SCAN+rVV10 in our DFT code (PAW, 480 eV, dipole correction) relaxed up to 6 Å on each side of the interface, and the same atoms of each slab alone, for up to three pairs of endings. The values are those of the pair with the highest work of separation less the cost of its two cuts, which is the potential's less what the bare slabs gain in DFT.", "check_against_measurements": {"summary": "The works were compared with published values for 30 pairs. The 6 pairs of solid elements, whose values rest on estimated surface energies, were 0.27 J/m² off (root mean square), but the 24 of a metal on a carbide, nitride or boride, mostly measured as liquid drops and then raised by 28% (the median by which the solid metals' calculated surface energies exceed their liquids' measured surface tensions), were 1.3 J/m² too high on average, and their differences hardly beat predicting none (1.15 against 1.26 J/m²). The work functions of 41 faces, nearly all of elements, were 0.31 eV off, and 0.11 eV too low on average. Works between other compounds, and the distance, are unchecked. About a fifth of the library was added after this comparison: most of its magnets, ordered alloys and semimetals, every crystal of over 24 atoms, and those with Pr, Nd or a noble gas.", "properties": {"work of separation": {"bar": "missed, with an error in a change of 1.18 J/m², against a bar of 0.45 and 1.44 for predicting no change", "least_change_taken_as_resolved": "1.45 J/m²"}, "contact potential": {"bar": "missed, with an error in a change of 0.41 eV, against a bar of 0.30 and 0.82 for predicting no change", "least_change_taken_as_resolved": "0.45 eV"}}}, "warnings": ["r²SCAN often makes a magnetic metal's moments too large, as it may Co₂MnGa's.", "Nothing tests how far the two crystals would react in time, or whether this interface could be grown. Other faces, endings or oxygen contents can give very different values."], "substrate": {"formula": "Co2MnGa", "space_group": "Fm-3m", "lattice_lengths_A": [5.66, 5.66, 5.66], "face": "(100)", "cells_in_the_ending": 1, "outer_planes_before_relaxing": "Co₂, MnGa at 1.4 Å, Co₂ at 2.8 Å", "on_the_relaxed_bare_face": "each element's outermost atom lies at a depth of 0.0 Å for Co, 1.5 Å for Ga and 1.6 Å for Mn", "bare_work_function_eV": 4.4}, "film": {"formula": "ZrSi2", "space_group": "Cmcm", "lattice_lengths_A": [3.682, 14.811, 3.664], "face": "(010)", "cells_in_the_ending": 1, "outer_planes_before_relaxing": "Si₂, Zr at 2.1 Å, Si at 2.9 Å", "on_the_relaxed_bare_face": "each element's outermost atom lies at a depth of 0.0 Å for Si and 2.3 Å for Zr", "note": "The lattice lengths are the unstrained crystal's, and the bare levels the strained film's.", "bare_work_function_eV": 5.43}, "fit": "5 cells of ZrSi₂(010) on 4 of Co₂MnGa(100), with [201] along [011], in 64.1 Å² and 140 atoms; the film is strained by −2.3% and −2.8% in the plane and +2.3% along its normal", "values": {"work_of_separation_J_per_m2": 4.97, "shortest_distance_across_A": 2.14, "contact_potential_eV": 1.04}, "standard_errors": {"work_of_separation_J_per_m2": 0.3, "contact_potential_eV": 0.53}, "definitions": {"work_of_separation_J_per_m2": "The energy to part the interface into two relaxed slabs, with the film still strained.", "shortest_distance_across_A": "The shortest distance between an atom of the substrate and one of the film.", "contact_potential_eV": "The film's work function less the substrate's, on the bare faces that join.", "standard_errors": "Rough allowances for tied endings, a field in a slab, charge in r²SCAN's bands or a semimetal's gap on the k-mesh. They aren't statistical, and leave out the method's own error."}, "search": ["the learned potential PET-MAD, with D3's dispersion, relaxed 48 placings of 6 pairs of endings, and has a work of separation of 4.38 J/m² for this one", "Co₂MnGa ends, before relaxing and in one cell of its face, in Co₂, MnGa at 1.4 Å, Co₂ at 2.8 Å", "ZrSi₂ ends, before relaxing and in one cell of its face, in Si₂, Zr at 2.1 Å, Si at 2.9 Å", "the potential has no spin, and was given Ni in place of Co and Cr in place of Mn", "in the search, magnetic Co₂MnGa kept its bulk's structure throughout"], "other_endings": ["in the same DFT with ZrSi₂ ending in Si, Zr at 0.8 Å, Si₂ at 2.9 Å, which ranks 0.49 J/m² behind: contact potential −0.03 eV and work of separation 4.36 J/m², with a bare work function of 4.37 eV for ZrSi₂ and Si–Co nearest across (its joined cell's furthest atom, of Si, moved 1.68 Å; less sure, for a rearranged joined cell and the start of a reaction or of mixing)", "in the same DFT with Co₂MnGa ending in MnGa, Co₂ at 1.4 Å, MnGa at 2.8 Å and ZrSi₂ ending in Si, Zr at 0.8 Å, Si₂ at 2.9 Å, which ranks 2.62 J/m² behind: contact potential +0.55 eV and work of separation 2.31 J/m², with a bare work function of 3.82 eV for Co₂MnGa, a bare work function of 4.37 eV for ZrSi₂ and Si–Ga nearest across (its joined cell's furthest atom, of Si, moved 0.45 Å)", "another pair of endings ties with the first, in this ranking or in the potential's alone, so its values could have come first"], "bonding": "shortest distance across 2.14 Å (Si–Co, the film's atom first); contacts within 1.17 times their covalent radii and 0.7 Å of both atoms' shortest: Si–Co 37.5 per nm² at 2.14–2.46 Å, Si–Mn 3.1 per nm² at 2.77–2.78 Å", "magnetism": ["bulk Co₂MnGa is ferromagnetic, with 0.8 µB on Co and 3.0 µB on Mn and 4.4 µB for each formula unit, which came lowest from 10 collinear starts in VASP's r²SCAN before it was relaxed, by 36 meV for each magnetic atom; longer and non-collinear orders weren't tried, and the real crystal's may differ", "in our DFT code's spheres, which differ from VASP's, its magnetic atoms nearest the interface have 0.7 µB on Co, against 1.9 µB on Co at the bare face; inside the slab they have 2.9 µB on Mn and 0.9 µB on Co", "with spins started as in the bulk, the joined cell has 92.6 µB, and its parts 103.9"], "moments_of_the_structures_atoms_bohr_magnetons": [3.71, -0.08, 1.16, 1.16, 2.92, -0.07, 0.93, 0.93, 2.93, -0.08, 0.92, 0.91, 2.93, -0.08, 0.96, 0.97, 3.01, -0.06, 0.71, 0.67, 3.71, -0.08, 1.16, 1.16, 2.92, -0.08, 0.93, 0.93, 2.92, -0.08, 0.91, 0.91, 2.92, -0.08, 0.95, 0.95, 3.15, -0.06, 0.7, 0.67, 3.71, -0.08, 1.16, 1.16, 2.92, -0.07, 0.93, 0.93, 2.92, -0.08, 0.92, 0.92, 2.92, -0.08, 0.97, 0.97, 3.29, -0.06, 0.71, 0.71, 3.71, -0.08, 1.16, 1.16, 2.92, -0.07, 0.93, 0.93, 2.93, -0.08, 0.91, 0.92, 2.93, -0.08, 0.97, 0.95, 3.02, -0.06, 0.71, 0.71, -0.09, -0.0, 0.0, -0.01, -0.0, 0.0, -0.0, -0.0, -0.0, 0.0, -0.02, -0.02, -0.09, -0.0, 0.0, -0.01, -0.0, 0.0, -0.0, -0.0, -0.0, 0.0, -0.02, -0.01, -0.09, -0.0, 0.0, -0.01, -0.0, 0.0, -0.0, -0.0, -0.0, 0.0, -0.02, -0.01, -0.09, -0.0, 0.0, -0.01, -0.0, 0.0, -0.0, 0.0, -0.0, -0.04, -0.02, -0.02, -0.09, -0.0, 0.0, -0.01, -0.0, 0.0, -0.0, 0.0, -0.0, 0.0, -0.02, -0.02], "structure": {"cell_A": [[8.004, 0.0, 0.0], [0.0, 8.004, 0.0], [0.0, 0.0, 40.32]], "symbols": "Mn Ga Co Co Mn Ga Co Co Mn Ga Co Co Mn Ga Co Co Mn Ga Co Co Mn Ga Co Co Mn Ga Co Co Mn Ga Co Co Mn Ga Co Co Mn Ga Co Co Mn Ga Co Co Mn Ga Co Co Mn Ga Co Co Mn Ga Co Co Mn Ga Co Co Mn Ga Co Co Mn Ga Co Co Mn Ga Co Co Mn Ga Co Co Mn Ga Co Co Zr Si Si Zr Si Si Zr Si Si Zr Si Si Zr Si Si Zr Si Si Zr Si Si Zr Si Si Zr Si Si Zr Si Si Zr Si Si Zr Si Si Zr Si Si Zr Si Si Zr Si Si Zr Si Si Zr Si Si Zr Si Si Zr Si Si Zr Si Si", "substrate_atoms": 80, "positions_from_the_learned_potential_A": [[2.0, 2.0, 6.52], [0.0, 0.0, 6.52], [4.0, 2.0, 7.93], [2.0, -0.0, 7.93], [0.0, 0.0, 9.35], [2.0, 2.0, 9.35], [2.0, -0.0, 10.76], [-0.0, 2.0, 10.76], [2.0, 2.0, 12.18], [0.0, 0.0, 12.18], [-0.0, 2.0, 13.59], [2.0, -0.0, 13.59], [0.0, 0.0, 15.01], [2.0, 2.0, 15.01], [2.0, -0.0, 16.42], [-0.0, 2.0, 16.42], [2.0, 2.0, 17.84], [0.0, 0.0, 17.84], [-0.0, 2.0, 19.25], [2.0, -0.0, 19.25], [2.0, 6.0, 6.52], [-0.0, 4.0, 6.52], [4.0, 6.0, 7.93], [2.0, 4.0, 7.93], [-0.0, 4.0, 9.35], [2.0, 6.0, 9.35], [2.0, 4.0, 10.76], [-0.0, 6.0, 10.76], [2.0, 6.0, 12.18], [-0.0, 4.0, 12.18], [-0.0, 6.0, 13.59], [2.0, 4.0, 13.59], [-0.0, 4.0, 15.01], [2.0, 6.0, 15.01], [2.0, 4.0, 16.42], [-0.0, 6.0, 16.42], [2.0, 6.0, 17.84], [-0.0, 4.0, 17.84], [-0.0, 6.0, 19.25], [2.0, 4.0, 19.25], [6.0, 2.0, 6.52], [4.0, -0.0, 6.52], [8.0, 2.0, 7.93], [6.0, -0.0, 7.93], [4.0, -0.0, 9.35], [6.0, 2.0, 9.35], [6.0, -0.0, 10.76], [4.0, 2.0, 10.76], [6.0, 2.0, 12.18], [4.0, -0.0, 12.18], [4.0, 2.0, 13.59], [6.0, -0.0, 13.59], [4.0, -0.0, 15.01], [6.0, 2.0, 15.01], [6.0, -0.0, 16.42], [4.0, 2.0, 16.42], [6.0, 2.0, 17.84], [4.0, -0.0, 17.84], [4.0, 2.0, 19.25], [6.0, -0.0, 19.25], [6.0, 6.0, 6.52], [4.0, 4.0, 6.52], [8.0, 6.0, 7.93], [6.0, 4.0, 7.93], [4.0, 4.0, 9.35], [6.0, 6.0, 9.35], [6.0, 4.0, 10.76], [4.0, 6.0, 10.76], [6.0, 6.0, 12.18], [4.0, 4.0, 12.18], [4.0, 6.0, 13.59], [6.0, 4.0, 13.59], [4.0, 4.0, 15.01], [6.0, 6.0, 15.01], [6.0, 4.0, 16.42], [4.0, 6.0, 16.42], [6.0, 6.0, 17.84], [4.0, 4.0, 17.84], [4.0, 6.0, 19.25], [6.0, 4.0, 19.25], [0.39, 1.2, 33.8], [7.59, 6.8, 33.43], [6.8, 0.4, 31.74], [1.19, 7.6, 30.79], [7.6, 6.8, 28.65], [0.39, 1.2, 28.65], [6.8, 0.4, 26.49], [1.2, 7.6, 25.63], [5.19, 7.6, 24.1], [7.59, 6.81, 23.26], [6.0, 6.01, 20.58], [7.0, 0.6, 21.14], [5.19, 7.6, 33.8], [4.39, 5.2, 33.43], [3.6, 6.8, 31.74], [6.0, 6.0, 30.79], [4.4, 5.2, 28.65], [5.2, 7.6, 28.65], [3.6, 6.8, 26.49], [6.0, 6.0, 25.63], [2.0, 6.0, 24.09], [4.41, 5.19, 23.26], [2.85, 4.49, 21.2], [3.5, 6.85, 21.19], [1.99, 6.0, 33.8], [1.19, 3.6, 33.43], [0.39, 5.2, 31.74], [2.79, 4.4, 30.79], [1.19, 3.6, 28.65], [2.0, 6.0, 28.65], [0.39, 5.2, 26.49], [2.8, 4.4, 25.63], [6.81, 4.41, 24.1], [1.19, 3.58, 23.26], [7.39, 3.0, 21.13], [0.48, 5.15, 21.2], [6.79, 4.4, 33.8], [5.99, 2.0, 33.43], [5.2, 3.6, 31.74], [7.6, 2.8, 30.79], [6.0, 2.0, 28.65], [6.8, 4.4, 28.65], [5.2, 3.6, 26.49], [7.6, 2.8, 25.63], [3.59, 2.81, 24.1], [6.0, 2.0, 23.31], [4.6, 1.0, 21.14], [5.0, 3.4, 21.14], [3.59, 2.8, 33.8], [2.79, 0.4, 33.43], [1.99, 2.0, 31.74], [4.4, 1.2, 30.79], [2.8, 0.4, 28.65], [3.6, 2.8, 28.65], [2.0, 2.0, 26.49], [4.4, 1.2, 25.63], [0.4, 1.19, 24.1], [2.8, 0.41, 23.26], [1.14, 7.52, 21.19], [2.0, 2.0, 20.59]], "relaxed_positions_A": [[2.0, 2.0, 6.52], [0.0, 0.0, 6.52], [4.0, 2.0, 7.93], [2.0, 0.0, 7.93], [0.0, 0.0, 9.35], [2.0, 2.0, 9.35], [2.0, 0.0, 10.76], [0.0, 2.0, 10.76], [2.0, 2.0, 12.18], [0.0, 0.0, 12.18], [0.0, 2.0, 13.59], [2.0, 0.0, 13.59], [-0.0, -0.0, 15.0], [2.0, 2.0, 15.01], [2.01, 0.0, 16.43], [0.0, 1.99, 16.43], [2.0, 2.0, 17.82], [-0.02, 0.01, 17.82], [0.04, 1.83, 19.37], [2.1, 0.02, 19.26], [2.0, 6.0, 6.52], [0.0, 4.0, 6.52], [4.0, 6.0, 7.93], [2.0, 4.0, 7.93], [0.0, 4.0, 9.35], [2.0, 6.0, 9.35], [2.0, 4.0, 10.76], [0.0, 6.0, 10.76], [2.0, 6.0, 12.18], [0.0, 4.0, 12.18], [0.0, 6.0, 13.59], [2.0, 4.0, 13.59], [0.0, 4.0, 15.0], [2.0, 6.0, 15.01], [1.99, 4.0, 16.43], [-0.0, 6.01, 16.43], [2.0, 6.0, 17.83], [-0.0, 3.98, 17.82], [-0.03, 6.12, 19.26], [1.9, 3.98, 19.26], [6.0, 2.0, 6.52], [4.0, 0.0, 6.52], [8.0, 2.0, 7.93], [6.0, 0.0, 7.93], [4.0, 0.0, 9.35], [6.0, 2.0, 9.35], [6.0, 0.0, 10.76], [4.0, 2.0, 10.76], [6.0, 2.0, 12.18], [4.0, 0.0, 12.18], [4.0, 2.0, 13.59], [6.0, 0.0, 13.59], [4.0, 0.0, 15.0], [6.0, 2.0, 15.01], [5.99, -0.0, 16.43], [4.0, 2.02, 16.43], [6.0, 2.0, 17.87], [4.0, 0.02, 17.82], [3.96, 2.17, 19.37], [5.83, -0.05, 19.37], [6.0, 6.0, 6.52], [4.0, 4.0, 6.52], [8.0, 6.0, 7.93], [6.0, 4.0, 7.93], [4.0, 4.0, 9.35], [6.0, 6.0, 9.35], [6.0, 4.0, 10.76], [4.0, 6.0, 10.76], [6.0, 6.0, 12.18], [4.0, 4.0, 12.18], [4.0, 6.0, 13.59], [6.0, 4.0, 13.59], [4.0, 4.0, 15.0], [6.0, 6.0, 15.01], [6.02, 4.0, 16.43], [4.0, 5.99, 16.43], [6.0, 6.0, 17.82], [4.03, 4.0, 17.82], [4.03, 5.89, 19.27], [6.18, 4.05, 19.37], [0.39, 1.2, 33.76], [7.6, 6.81, 33.39], [6.8, 0.4, 31.69], [1.2, 7.6, 30.74], [7.6, 6.8, 28.61], [0.4, 1.2, 28.61], [6.8, 0.4, 26.44], [1.2, 7.6, 25.59], [5.19, 7.59, 24.07], [7.6, 6.81, 23.18], [6.0, 6.0, 20.59], [6.97, 0.6, 21.11], [5.19, 7.61, 33.76], [4.39, 5.2, 33.39], [3.6, 6.8, 31.69], [6.0, 6.0, 30.74], [4.4, 5.2, 28.61], [5.2, 7.6, 28.61], [3.6, 6.8, 26.44], [6.0, 6.0, 25.59], [2.0, 6.0, 24.06], [4.4, 5.2, 23.18], [2.97, 4.55, 21.03], [3.44, 6.98, 21.01], [1.99, 6.01, 33.76], [1.19, 3.6, 33.39], [0.4, 5.2, 31.69], [2.8, 4.4, 30.74], [1.2, 3.6, 28.61], [2.0, 6.0, 28.61], [0.4, 5.2, 26.44], [2.8, 4.4, 25.59], [6.81, 4.41, 24.07], [1.2, 3.6, 23.18], [7.39, 2.97, 21.11], [0.55, 5.02, 21.01], [6.8, 4.4, 33.76], [5.99, 2.0, 33.39], [5.2, 3.6, 31.69], [7.6, 2.8, 30.74], [6.0, 2.0, 28.61], [6.8, 4.4, 28.61], [5.2, 3.6, 26.44], [7.6, 2.8, 25.59], [3.59, 2.8, 24.07], [6.0, 2.0, 23.32], [4.61, 1.03, 21.11], [5.03, 3.4, 21.11], [3.59, 2.8, 33.76], [2.79, 0.4, 33.39], [2.0, 2.0, 31.69], [4.4, 1.2, 30.74], [2.8, 0.4, 28.61], [3.6, 2.8, 28.61], [2.0, 2.0, 26.44], [4.4, 1.2, 25.59], [0.4, 1.2, 24.07], [2.8, 0.4, 23.18], [1.03, 7.45, 21.03], [2.0, 2.0, 20.59]], "largest_force_eV_per_A": 0.079}, "run_times": ["structure search with the learned potential PET-MAD and D3 (140 atoms): 209 s on 16 vCPUs (AMD EPYC).", "r²SCAN+rVV10 relaxation of a slab in our DFT code, 8 runs (60 to 140 atoms): 16 to 3,718 s each on 16 vCPUs (AMD EPYC, Intel Xeon).", "r²SCAN+rVV10 single point of a slab in our DFT code, 3 runs (140 atoms): 499 to 1,022 s each on 60 vCPUs (AMD EPYC, Intel Xeon).", "r²SCAN+rVV10 single point of a slab in our DFT code, 4 runs (60 to 80 atoms): 16 to 607 s each on 16 vCPUs (AMD EPYC, Intel Xeon)."]}